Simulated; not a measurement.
{"formula": "Sc5Rh3", "space_group": "Cmmm", "property": "plasma frequency and Fermi velocity", "method": {"name": "r²SCAN", "program": "The DFT code and BoltzTraP2 26.3.1", "known_error": "In our tests on 28 metals, its plasma frequencies missed the measured ones by 13% in the median and were mostly too high, most of all in the magnets Fe and FeSn, at 1.7 and 2.6 times the measured."}, "notes": ["BoltzTraP2 interpolated the bands from 1600 irreducible k-points. The sums over the Fermi surface are at 300 K, without spin–orbit coupling. The plasma frequency is Drude's, unscreened. All electrons are taken to have one mean free path λ, which isn't calculated. Correlations that make electrons heavier are left out."], "caution": "The crystal's structure or ground state is in some doubt; see the notes after the results.", "values": {"plasma_frequency_eV": 3.06, "rms_fermi_velocity_1e5_m_per_s": 4.53, "resistivity_times_mean_free_path_1e-16_ohm_m2": 25.1, "lowest_plasma_frequency_eV": 2.36, "highest_plasma_frequency_eV": 3.91, "resistivity_times_mean_free_path_along_best_axis_1e-16_ohm_m2": 16.1, "resistivity_times_mean_free_path_along_worst_axis_1e-16_ohm_m2": 38.4}, "structure": {"cell": {"a": 6.826, "b": 9.342, "c": 4.527}, "sites": [["Sc", "2a", 0, 0, 0], ["Sc", "4e", 0.25, 0.25, 0], ["Sc", "4h", 0.2773, 0, 0.5], ["Rh", "2b", 0.5, 0, 0], ["Rh", "4j", 0, 0.2286, 0.5]], "relaxed_in": "r²SCAN", "starting_structure": "a calculated one from the Alexandria database"}, "ground_state": {"method": "r²SCAN", "program": "dft", "energy_above_hull_meV_per_atom": 103, "magnetic_order": "none"}, "notes_on_the_results": {"notes": ["The plasma frequency is 3.91 eV along a, 2.68 along b and 2.36 along c, with a root mean square of 3.06. On their own k-mesh, these sums have 0.31 states per eV and atom at the Fermi level.", "The resistivity times λ is 16.1 × 10⁻¹⁶ Ω m² along a, 31.7 along b and 38.4 along c, with a harmonic mean of 25.1.", "The remaining notes are on the crystal's structure and ground state.", "Another structure of this formula, one built by analogy with a form of Lu₅Rh₃, in space group P6_3/mcm, lies 60 meV per atom below the crystal."]}, "run_times": {"this_property": ["r²SCAN single point with band energies (8 atoms, 288 k-points, bands at 96 k-points): 20 s on 4 vCPUs (Intel Xeon).", "r²SCAN single point with band energies, 6 runs (8 atoms, 288 k-points): from 7 s (bands at 320 k-points) to 29 s (bands at 1,600 k-points) on 16 vCPUs, summing to 89 s.", "BoltzTraP2, band interpolation and Boltzmann transport, 4 runs (8 atoms, 6 bands): from 4 s (96 irreducible k-points) to 16 s (1,600 irreducible k-points) on 4 vCPUs (Intel Xeon), summing to 29 s.", "Together these used 27 vCPU-minutes."]}}